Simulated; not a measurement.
{"formula": "Ca2La2Pd3", "space_group": "R-3m", "property": "optical response and colour of a metal", "method": {"name": "r²SCAN", "program": "dft", "known_error": "In our tests on 21 metals, its reflectance near 633 nm missed the measured one by 4 percentage points in the median, but by 19 to 28 in copper, TiN and AuAl₂, and in an earlier test by 38 in VN."}, "notes": ["The spectrum is that of independent particles, without local fields or spin–orbit coupling. The free electrons' damping isn't calculated, but taken as 0.1 eV. The transitions between bands are smeared by 0.1 eV, and their lifetimes, which would smooth peaks and dips, are left out.", "A reflectance is a flat surface's at normal incidence, and the colour is that of its mirror reflection in daylight. They and ε are means over polarisations. The film is free-standing and has that mean ε, and the sunlight is AM1.5G. The sphere is far smaller than the wavelength, and a value for a range is a mean over photon energy.", "r²SCAN misplaces the f levels of La, so the transitions from or to them are unreliable.", "The lowest plasmon is taken as the first energy at which ε₁ rises through zero with an ε₂ under 2, or under 5 if that zero is sharp. The strongest peak of energy loss can lie far higher. Over 8 eV ε₁ often grazes zero, so the plasmon can be many eV wide, and another zero could have counted. Its energy hasn't been tested against measurement."], "values": {"unscreened_plasma_energy_of_free_electrons_eV": 3.43, "least_unscreened_plasma_energy_over_polarisations_eV": 2.99, "polarisation_of_plasmon_and_onset": "across c", "lowest_plasmon_eV": 10.63, "interband_onset_eV": null, "reflectance_percent": {"450 nm": 42, "550 nm": 50, "633 nm": 55, "650 nm": 56}, "permittivity_at_633_nm": {"ε1": -4.8, "ε2": 13}, "interband_ε2": {"0.5 eV": 49, "0.75 eV": 49, "1 eV": 31, "1.25 eV": 19, "1.5 eV": 15, "2 eV": 12, "3 eV": 6.1, "5 eV": 6.6}, "plasmonic_quality_−ε1/ε2_at_633_nm": 0.38, "colour_CIELAB": {"L*": 76, "a*": 1, "b*": 10, "C*": 10}, "sunlight_absorbed_by_an_opaque_piece_percent": 44, "daylight_through_a_10_nm_film_percent": 39, "width_of_hyperbolic_range_eV": 0.0, "absorption_of_a_small_sphere_in_water_um2_per_um3": {"400 to 700 nm": 28, "700 to 1350 nm": 7.4}, "mean_interband_ε2_from_800_to_2500_nm": 32}, "structure": {"cell": {"a": 5.101, "c": 24.583}, "sites": [["Ca", "6c", 0, 0, 0.1279], ["La", "6c", 0, 0, 0.3784], ["Pd", "3a", 0, 0, 0], ["Pd", "6c", 0, 0, 0.2541]], "relaxed_in": "r²SCAN", "starting_structure": "a calculated one from the Alexandria database"}, "ground_state": {"method": "r²SCAN", "program": "dft", "energy_above_hull_meV_per_atom": 63, "magnetic_order": "none"}, "notes_on_the_results": {"notes": ["The free electrons' plasma energy is 3.43 eV (3.6 across c and 3.0 along c). The plasmon is given for light polarised across c, where the crystal conducts best. That polarisation's ε₁ first rises through zero at 1.56 eV, but with an ε₂ of 14 that is too damped to count as a plasmon. The lowest zero that is sharp, or has little loss, is the plasmon at 10.63 eV.", "For light polarised across c, the ε₂ of the transitions between bands is already over 1 at 0.3 eV, the lowest energy that is looked at, so no onset is given. A clear window, in which it stays under 1 just above the plasmon, is looked for only where the plasmon lies under 5 eV.", "At 633 nm, depending on the polarisation, it reflects 56% across c and 54% along c, a contrast of 3 points by the unrounded values.", "Between 0.5 and 5 eV, a small sphere of it in water absorbs with its most prominent peak at 2.86 eV, where its cross-section for each volume is 41 μm² per μm³ and ε is −0.99 + 5.8i. By 5 eV that cross-section has risen further, to 63. The sphere's plasmon needs ε₁ near −3.5 and a small ε₂.", "From 4.64 eV to 5.30 eV, ε₁ is negative for one polarisation and positive for another, and that is the widest of several such stretches. But to count as hyperbolic it has to be larger in size than ε₂ in both, and no such range is 0.05 eV wide. Within that stretch it comes nearest at 4.88 eV, where ε is −0.65 + 6.9i across c and 0.68 + 7.0i along c."]}, "run_times": {"this_property": ["r²SCAN single point with independent-particle optics (7 atoms, 392 k-points, 150 bands, k·p interpolation between the k-points): 99 s on 4 vCPUs (AMD EPYC)."]}}